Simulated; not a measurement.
{"formula": "PtSiSb", "space_group": "Pbca", "property": "point defect", "of": {"defect": "C on Sb's site"}, "method": {"name": "r²SCAN supercell at one k-point, searched from several starting structures in PBEsol, corrected for its size, and set against HSE06's band edges", "program": "VASP 6.6.1, with our DFT code for the band edges and the permittivity, and pydefect 0.10.1 for the correction", "known_error": "Twenty-four acceptors' levels were 0.26 eV from measured ones on average, and mostly too deep; formation energies were 0.5 eV off for Schottky and Frenkel pairs, nearly all in halides, and a like calculation of neutral oxygen vacancies was 0.8 eV off."}, "notes": ["Charges from +1 to −1 were calculated, in a supercell of 96 atoms whose images lie 12.8 Å apart. There, at one mean-value k-point, away from Γ, VASP relaxed nine defect structures with PBEsol, and then, with r²SCAN, the best at each charge that the defect held. A relaxation stops, often at its first step in the second functional, once it is predicted to gain under 4 meV more in the first or 8 meV in the second, and that gain is counted. One that runs out of steps may have up to 50 meV left. The size correction (after Kumagai and Oba) uses a static permittivity of 27 to 30 by axis, from our DFT code's perturbation theory with r²SCAN. That functional gives this crystal a direct gap of only 0.39 eV, so the permittivity is a rough one, from a coarse k-mesh that avoids the points of high symmetry.", "This method can miss carriers that trap themselves on low-spin Co in its oxides, so it may miss one on Pt here, and a shallow level may in truth be deep.", "Only the nearest neighbours are listed, so longer bonds may be left out."], "caution": "Some of these results are doubtful; see the notes after them.", "values": {"host_band_gap_eV": 0.38, "stable_charges": [0, -1], "transition_levels": [{"charges": "0/-1", "above_valence_band_eV": 0.0, "below_conduction_band_eV": 0.38, "kind": "shallow acceptor"}], "formation_energy_with_fermi_level_at_valence_band_top_eV": {"0": 5.62, "-1": 5.62}, "formation_energy_with_fermi_level_in_mid_gap_eV": 5.43, "growth_for_these_energies": {"favours_the_defect": "most", "chemical_potentials_from_elements_at_0_K_eV": {"C": -0.46, "Sb": -0.18}, "in_equilibrium_with": ["solid PtSb₂ from the Materials Project", "solid PtSi from the Materials Project", "solid SiC from the Materials Project"]}}, "structure": {"cell": {"a": 6.358, "b": 6.375, "c": 11.552}, "sites": [["Pt", "8c", 0.0114, 0.1188, 0.1064], ["Si", "8c", 0.1449, 0.7344, 0.5739], ["Sb", "8c", 0.1161, 0.0066, 0.3271]], "relaxed_in": "r²SCAN", "starting_structure": "a measured one from the Crystallography Open Database"}, "ground_state": {"method": "r²SCAN", "program": "our DFT code", "energy_above_hull_meV_per_atom": 0, "magnetic_order": "none"}, "notes_on_the_results": {"notes": ["Aligned by the mean electrostatic potential, HSE06's valence-band top lies 0.17 eV below r²SCAN's, and its conduction-band bottom level with r²SCAN's, whose gap is 0.21 eV with the supercell's settings. These values leave out spin–orbit coupling, which widens the ground state's gap by 0.02 eV. Unless it is said below, a deep level stays put while those edges move, so its depth changes by that edge's shift.", "The level (0/−1) is shallow: no deeper state of its hole was found by a search that began in PBEsol, and a hydrogen-like model with a calculated band mass of 0.22 free-electron masses binds it by under 0.01 eV.", "At a charge of −1, it has 1 Si at 1.95 Å and 3 Pt at 2.51 to 2.64 Å, where Sb had 1 Si at 2.61 Å and 3 Pt at 2.72 Å.", "With the Fermi level at the valence-band top, the formation energy is 6.65 eV at a charge of +1. By these runs that charge is never stable, and in a larger cell the defect may not keep it.", "The remaining notes are on the crystal's structure and ground state.", "The ground state's band edges weren't searched for again with spin–orbit coupling, so its gap with that may be too wide.", "Without spin–orbit coupling, a narrow gap in r²SCAN of a compound of Sb, Te, Hg or Tl can be too wide as well as too narrow."]}, "run_times": {"this_property": ["Our DFT code, r²SCAN single point (24 atoms, 18 k-points): 10 s on 4 vCPUs (AMD EPYC).", "Our DFT code, HSE06 single point with band energies, 3 runs (24 atoms, 54 k-points): from 5.7 min (bands at 14 k-points) to 9.5 min (bands at 15 k-points) on 32 vCPUs (AMD EPYC), summing to 22 min.", "Our DFT code, r²SCAN single point with band energies (24 atoms, 75 k-points, bands at 4 k-points): 38 s on 4 vCPUs (AMD EPYC).", "Our DFT code, r²SCAN DFPT permittivity and Born charges with their ground state (24 atoms, 18 k-points): 25 min on 4 vCPUs (AMD EPYC).", "Our DFT code, r²SCAN DFPT Γ-point phonons with their ground state (24 atoms, 18 k-points): 31 min on 16 vCPUs (AMD EPYC).", "pydefect, finite-size charge corrections, 8 runs: 2 s each on 4 vCPUs (AMD EPYC), summing to 16 s.", "Its runs, timed or not, include those on the perfect crystal, and any on an element, but not those behind its hull of competing phases."]}}